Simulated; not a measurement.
{"formula": "RbCaCdBr5", "space_group": "C2/c", "property": "band gap", "method": {"name": "HSE06, without phonons or spin–orbit coupling, but for the values that name the coupling", "program": "dft"}, "notes": ["The change that spin–orbit coupling makes to the gap is from HSE06 made self-consistent with it."], "values": {"band_gap_eV": 4.59, "gap_type": "direct", "valence_top_at": "Γ", "conduction_bottom_at": "Γ", "least_direct_gap_eV": 4.59, "band_gap_with_spin_orbit_eV": 4.47, "least_direct_gap_with_spin_orbit_eV": 4.47}, "structure": {"cell": {"a": 9.415, "b": 12.684, "c": 10.274, "beta": 111.97}, "sites": [["Rb", "4e", 0, 0.3491, 0.25], ["Ca", "4a", 0, 0, 0], ["Cd", "4e", 0, 0.6833, 0.25], ["Br", "4e", 0, 0.0842, 0.25], ["Br", "8f", 0.1235, 0.2074, 0.6066], ["Br", "8f", 0.1846, 0.4342, 0.9539]], "relaxed_in": "r²SCAN+rVV10", "starting_structure": "a calculated one from the Alexandria database"}, "ground_state": {"method": "r²SCAN+rVV10", "program": "dft", "energy_above_hull_meV_per_atom": 54, "band_gap_eV": 3.9, "magnetic_order": "none"}, "notes_on_the_results": {"on_the_method": {"known_error": "In our tests on ten ionic halides to which it gave 4 to 6 eV, HSE06 was 1.1 to 2.6 eV narrower than the measured band gap."}}, "run_times": {"this_property": ["HSE06 single point with band energies, 2 runs (16 atoms): 17 s (9 k-points, bands at 5 k-points) and 38 s (12 k-points, bands at 4 k-points) on 16 vCPUs (Intel Xeon).", "r²SCAN+SOC single point with band energies (16 atoms, 12 k-points, with a search for the band edges over many further k-points): 34 s on 16 vCPUs (Intel Xeon).", "HSE06+SOC single point (16 atoms, 9 k-points): 95 s on 16 vCPUs (Intel Xeon).", "r²SCAN single point (16 atoms, 18 k-points): 12 s on 4 vCPUs (Intel Xeon).", "r²SCAN single point (16 atoms, 84 k-points): 11 s on 16 vCPUs (Intel Xeon).", "r²SCAN single point with band energies (16 atoms, 18 k-points, bands at 54 k-points): 16 s on 16 vCPUs (Intel Xeon).", "r²SCAN single point with band energies (16 atoms, 18 k-points, bands at 5 k-points): 14 s on 4 vCPUs (Intel Xeon).", "Together these used 58 vCPU-minutes."]}}